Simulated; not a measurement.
{"material": "amorphous HfAl₂O₅", "defect": "C in place of Al", "method": "These results are calculated by density functional theory, in the hybrid HSE06 unless a key names another functional. The film is modelled by 6 periodic cells, with no surface, which were chosen from 8 for a low energy and a wide gap. First the learned potential PET-MAD-S 1.6 quenched them from the melt at about 70 K/ps, with springs to keep hot anions from pairing. r²SCAN then aged each by keeping whichever of over 100 local disturbances lowered it, and r²SCAN+rVV10 relaxed it to zero stress. Plain r²SCAN then relaxed its atoms once more. Each site is a random Al atom of a cell. The film only relaxes about the defect, and isn't melted or annealed with it, so an impurity that was there during growth may be bonded otherwise. Our plane-wave PAW DFT code relaxed each charge at fixed volume and spin, first in r²SCAN (500 eV) from distorted starts and from the neighbouring charges' structures, and then in HSE06 (450 eV) from the best of those, at the k-point (¼, ¼, ¼), with Γ too for the band edges. Spin–orbit coupling and zero-point motion are left out. Charged cells have Kumagai and Oba's correction, and vertical levels that of Gake et al., both in our own code, with the film's dielectric constants from perturbation theory in r²SCAN, at Γ in one to three of its cells.", "known_error": "In our tests, mostly on vacancies, H and main-group guests in oxides and nitrides, a site's thermodynamic level in HSE06 moved by 0.05 eV in VASP at the same structures (root mean square), by 0.2 in a cell four times as large, and by 0.2 with 60% more starts, which moved a mean of six sites by 0.1. Most hardly moved, and a few by 1 eV or more. Those starts moved HSE06's vertical levels by 0.4 eV, and formation energies in both HSE06 and r²SCAN by 0.2, apart from two sites in Si₃N₄. Where we compared them, HSE06's gaps of such cells lay from about 1.5 eV under measured ones (SiO₂ and AlN) to about 1 over (Nb₂O₅), so whether a level near an edge is in a real film's gap isn't settled.", "check_against_measurements": "In HSE06, eleven vertical levels in amorphous oxides were 0.9 eV from measured absorption, photoemission and detrapping energies (root mean square), which misses our bar of 0.6, though an absorption also has the attraction that these leave out. The error in a change was 1.2 eV, against 2.1 for predicting none. HSE06's thermodynamic levels in two silicate glasses failed against redox potentials in melts: under 80% of pairs were in order, and changes were worse than predicting none. A melt compensates each charge and these cells don't, and the errors follow the defect's charge, by about 1 eV for each unit.", "definitions": "A level is the Fermi level at which two relaxed charges are equal in energy, whatever barrier lies between them. A vertical level keeps the atoms of its first charge, and has no attraction between electron and hole. Each method's edges are its own highest filled and lowest empty levels of the same cell with nothing added. They can be tail states, and they and the film's own traps can lie on the miscoordinated atoms that a fast quench leaves. U is the level at which a charge gains an electron less that at which it loses one. It is given only at sites where every carrier is on or beside the defect, and the spin on the C changes in both steps with no bond between anions made or broken, so its mean needn't be the difference of the mean levels. A carrier counts as spread if under about half of it lies in a sphere of 15 atoms' volume. So small a cell can't hold a shallow, hydrogen-like state. A state with no unpaired electron is spin-restricted. Each method has its own state of each charge, which is the lowest that it found, except that one with a spread carrier has to be 0.7 eV lower to count, and one with a carrier trapped elsewhere 0.5 eV. Charges that weren't tried can be lower, as the film itself can trap further carriers. A bond is any contact within 0.45 Å of the covalent radii's sum that no third atom bridges at over 80°. Formation energies have the Fermi level at the method's own valence edge, and exchange atoms with graphite and fcc Al. They leave out what the glass itself gained, where undoing the defect shows a gain. If the C held all the change, its formal valence would be the charge plus 3. An atom's spin or share is that in its Voronoi cell.", "charges_tried": ["+1", "0", "−1"], "site": "6 of 6", "place_angstrom": [2.2, 8.17, 2.0], "bonds_of_the_Al_that_was_there_in_r2scan": "O at 1.76, O at 1.77, O at 1.79, O at 1.83, O at 1.92 Å", "the_host_cells_atoms_by_number_of_bonds_in_r2scan": {"Al": {"4": 12, "5": 16}, "Hf": {"5": 1, "6": 6, "7": 6, "8": 1}, "O": {"2": 1, "3": 59, "4": 10}}, "structure_before_relaxing_made_from_the_r2scan_host": {"lattice_angstrom": [[10.791, 0.1, -0.042], [0.098, 10.955, 0.252], [-0.041, 0.252, 10.757]], "positions_angstrom": {"Al1": [6.26, 1.24, 0.0], "Al2": [8.25, 2.68, 8.55], "Al3": [1.73, 4.39, 8.65], "Al4": [5.03, 7.85, 1.93], "Al5": [6.22, 3.87, 6.17], "Al6": [8.32, 8.06, 10.44], "Al7": [5.21, 2.36, 2.54], "Al8": [2.79, 6.66, 9.93], "Al9": [5.79, 10.55, 2.61], "Al10": [7.37, 8.32, 4.0], "Al11": [9.44, 3.88, 0.47], "Al12": [7.8, 1.38, 5.52], "Al13": [8.97, 5.98, 2.09], "Al14": [10.79, 7.15, 8.44], "Al15": [3.87, 10.4, 11.01], "Al16": [1.21, 5.73, 1.28], "Al17": [8.58, 11.52, 2.58], "Al18": [5.78, 8.23, 9.68], "Al19": [8.44, 5.61, 4.8], "Al20": [10.71, 4.69, 6.47], "Al21": [3.26, 4.06, 3.18], "Al22": [4.01, 8.1, 4.74], "Al23": [6.09, 8.08, 6.47], "Al24": [4.8, 5.66, 8.22], "Al25": [1.66, 9.48, 9.8], "Al26": [0.92, 7.46, 5.62], "Al27": [5.47, 5.59, 3.84], "Hf28": [10.23, 8.89, 2.64], "Hf29": [9.37, 9.44, 5.95], "Hf30": [7.17, 10.64, 8.34], "Hf31": [10.33, 0.57, 7.71], "Hf32": [10.05, 2.88, 3.55], "Hf33": [2.32, 0.38, 2.7], "Hf34": [3.43, 1.25, 8.37], "Hf35": [2.83, 5.14, 5.9], "Hf36": [5.97, 4.76, 0.58], "Hf37": [10.67, 1.09, 0.13], "Hf38": [4.91, 0.54, 5.57], "Hf39": [1.71, 1.91, 5.59], "Hf40": [2.41, 3.09, 0.57], "Hf41": [7.77, 5.65, 8.47], "O42": [0.86, 5.72, 5.5], "O43": [2.72, 6.77, 0.94], "O44": [7.21, 1.45, 9.35], "O45": [5.57, 7.2, 4.8], "O46": [9.09, 5.53, 6.43], "O47": [10.81, 8.14, 6.98], "O48": [5.6, 0.9, 3.52], "O49": [2.68, 7.49, 5.71], "O50": [5.9, 4.79, 9.34], "O51": [7.29, 10.73, 6.12], "O52": [8.58, 4.13, 9.64], "O53": [1.34, 9.62, 2.91], "O54": [8.56, 1.6, 7.09], "O55": [5.67, 6.25, 2.12], "O56": [6.11, 2.66, 1.03], "O57": [10.48, 11.08, 5.95], "O58": [9.45, 4.78, 3.56], "O59": [13.15, 9.38, 0.61], "O60": [-0.23, 8.3, 4.61], "O61": [5.24, 0.49, 7.6], "O62": [3.12, 10.33, 9.27], "O63": [6.23, 6.52, 7.42], "O64": [3.43, 2.3, 2.33], "O65": [1.74, 5.21, 10.32], "O66": [4.63, 0.95, 10.21], "O67": [6.18, 8.89, 2.85], "O68": [10.48, 3.11, 5.49], "O69": [4.88, 9.38, 5.66], "O70": [2.99, 0.43, 4.6], "O71": [7.94, 4.74, 1.31], "O72": [0.72, 7.22, 2.28], "O73": [6.04, 8.93, 8.05], "O74": [3.65, 8.19, 3.02], "O75": [0.9, 1.64, 3.52], "O76": [6.84, 4.92, 4.86], "O77": [8.54, 1.55, 3.9], "O78": [2.66, 2.94, 9.29], "O79": [6.27, 2.23, 5.59], "O80": [9.27, 2.2, 1.54], "O81": [0.21, 5.32, 8.19], "O82": [8.55, 9.76, 3.69], "O83": [9.18, 7.19, 9.13], "O84": [7.08, 11.22, 1.61], "O85": [5.12, 3.91, 3.25], "O86": [10.29, 5.37, 1.04], "O87": [3.62, 1.88, 6.47], "O88": [7.38, 3.86, 7.48], "O89": [9.89, 10.69, 1.68], "O90": [5.02, 8.71, 0.38], "O91": [1.57, 3.71, 6.96], "O92": [3.66, 5.63, 4.08], "O93": [1.4, 7.78, 9.37], "O94": [8.26, 6.88, 3.54], "O95": [2.59, 3.49, 4.71], "O96": [9.1, 9.95, 7.92], "O97": [0.3, 10.55, 9.79], "O98": [7.71, 8.2, 5.74], "O99": [4.42, 7.06, 9.39], "O100": [9.05, 7.74, 1.29], "O101": [0.27, 3.23, 10.95], "O102": [1.8, 1.01, 0.75], "O103": [1.81, 4.34, 2.19], "O104": [6.94, 6.92, 10.24], "O105": [2.96, 5.63, 8.12], "O106": [7.37, 9.47, 10.03], "O107": [9.83, 1.94, 9.12], "O108": [1.49, 0.99, 7.46], "O109": [4.17, 10.64, 2.01], "O110": [4.07, 4.28, 0.65], "O111": [4.7, 4.6, 6.67], "C112": [2.2, 8.17, 2.0]}}, "gap_in_hse06_ev": 5.51, "gap_in_r2scan_ev": 4.44, "levels": [{"charges": "+1/0", "above_valence_edge_in_hse06_ev": 4.34, "below_conduction_edge_in_hse06_ev": 1.17, "above_valence_edge_in_r2scan_ev": 3.4}, {"charges": "0/−1", "above_valence_edge_in_hse06_ev": 3.13, "below_conduction_edge_in_hse06_ev": 2.38, "above_valence_edge_in_r2scan_ev": 2.29}, {"charges": "+1/−1", "above_valence_edge_in_hse06_ev": 3.74, "below_conduction_edge_in_hse06_ev": 1.77, "above_valence_edge_in_r2scan_ev": 2.84}], "vertical_levels": [{"from_charge": "0", "to_charge": "+1", "above_valence_edge_in_hse06_ev": 1.89, "below_conduction_edge_in_hse06_ev": 3.62}], "u_by_charge_in_hse06_ev": {"0": -1.21}, "states_in_hse06": [{"charge": "+1", "unpaired_electrons": 0, "lowest_of_the_charges_tried_at_fermi_levels": "below 3.74 eV", "formation_energy_in_r2scan_ev": 4.88, "correction_included_in_hse06_ev": 0.1, "bonds_of_the_added_C": "O at 1.37, O at 1.38, O at 1.38, O at 1.45 Å", "other_minima": [{"uncorrected_energy_over_this_in_hse06_ev": 0.25, "unpaired_electrons": 0}], "unpaired_electrons_tried_in_either_method": [0], "starts": {"HSE06": 2, "r²SCAN": 7}, "largest_force_ev_per_angstrom": 0.022, "relaxed_positions_of_atoms_that_moved_over_0.15_angstrom": {"Al8": [2.82, 6.65, 9.74], "Al10": [7.46, 8.38, 3.88], "Al22": [3.9, 8.08, 4.62], "Al25": [1.6, 9.43, 9.97], "Hf28": [10.4, 9.0, 2.59], "O43": [2.9, 6.8, 0.89], "O53": [1.19, 9.93, 3.1], "O59": [13.13, 9.09, 0.84], "O60": [-0.31, 8.17, 4.52], "O62": [3.02, 10.33, 9.54], "O69": [4.79, 9.39, 5.53], "O72": [1.21, 7.42, 2.09], "O74": [3.44, 8.06, 2.69], "C112": [2.45, 7.85, 1.65]}}, {"charge": "0", "unpaired_electrons": 1, "carriers": "on or beside the defect", "formation_energy_in_r2scan_ev": 8.28, "bonds_of_the_added_C": "O at 1.35, O at 1.35, O at 1.37 Å", "atoms_with_most_spin": [{"atom": "C112", "spin": 0.67}], "unpaired_electrons_tried_in_either_method": [1], "starts": {"HSE06": 1, "r²SCAN": 13}, "largest_force_ev_per_angstrom": 0.032, "relaxed_positions_of_atoms_that_moved_over_0.15_angstrom": {"Al4": [4.94, 7.95, 2.03], "Al8": [2.79, 6.63, 9.74], "Al16": [1.16, 5.69, 1.14], "Hf28": [10.29, 8.99, 2.54], "Hf29": [9.47, 9.38, 5.84], "O43": [2.77, 6.83, 0.81], "O53": [1.07, 10.0, 2.91], "O59": [13.05, 9.15, 0.62], "O60": [-0.14, 8.19, 4.46], "O72": [0.87, 7.5, 1.63], "O74": [3.71, 8.39, 3.15], "O85": [5.15, 4.0, 3.08], "O89": [9.7, 10.68, 1.5], "O110": [4.02, 4.33, 0.49], "C112": [2.15, 7.9, 1.36]}}, {"charge": "−1", "unpaired_electrons": 0, "carriers": "on or beside the defect", "lowest_of_the_charges_tried_at_fermi_levels": "above 3.74 eV", "formation_energy_in_r2scan_ev": 10.57, "correction_included_in_hse06_ev": 0.17, "bonds_of_the_added_C": "O at 1.26, O at 1.30, Al at 1.99 Å", "other_minima": [{"uncorrected_energy_over_this_in_hse06_ev": 0.2, "unpaired_electrons": 0}], "unpaired_electrons_tried_in_either_method": [0, 2], "starts": {"HSE06": 2, "r²SCAN": 25}, "largest_force_ev_per_angstrom": 0.014, "relaxed_positions_of_atoms_that_moved_over_0.15_angstrom": {"Al8": [2.76, 6.71, 9.51], "Al10": [7.52, 8.38, 3.88], "Al13": [9.08, 6.12, 2.16], "Al14": [10.71, 7.08, 8.32], "Al15": [4.14, 10.44, 11.03], "Al16": [0.9, 5.77, 1.86], "Al21": [3.37, 4.11, 3.03], "Al25": [1.47, 9.36, 9.95], "Al26": [0.88, 7.42, 5.48], "Hf28": [10.44, 8.93, 2.56], "O43": [1.04, 8.35, 0.83], "O45": [5.42, 7.13, 4.94], "O47": [10.65, 7.98, 6.83], "O53": [1.26, 9.95, 2.78], "O59": [13.69, 7.49, 0.33], "O60": [-0.04, 8.61, 4.61], "O61": [5.14, 0.34, 7.66], "O62": [2.95, 10.29, 9.76], "O65": [2.0, 5.23, 10.18], "O72": [-0.01, 6.81, 2.91], "O89": [9.8, 10.71, 1.53], "O93": [1.36, 7.81, 9.08], "O99": [4.44, 7.14, 9.18], "O105": [2.97, 5.68, 7.95], "O110": [4.02, 4.45, 1.06], "C112": [1.81, 7.31, 1.01]}}]}